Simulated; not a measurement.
{"formula": "TlCuSe2", "space_group": "I-42d", "property": "relaxed structure and ground state", "method": {"name": "PBE+D3", "program": "dft", "in_general": "The crystal is relaxed with density functional theory in a plane-wave PAW code, using PBE+D3, with spin. That is PBE, a GGA functional, with the D3(BJ) correction for dispersion forces. DFT starts from a learned potential's guess (PET-MAD or PET-OMat) where that lies near the starting structure, and from the starting structure too where the guess goes far. A few collinear magnetic orders are tried wherever a moment survives, and the relaxation keeps the starting symmetry unless such an order lowers it. All this is at 0 K, for perfectly ordered crystals, without zero-point energy, spin–orbit coupling or a Hubbard U."}, "structure": {"cell": {"a": 5.877, "c": 11.835}, "sites": [["Tl", "4a", 0, 0, 0], ["Cu", "4b", 0, 0, 0.5], ["Se", "8d", 0.2982, 0.25, 0.125]], "relaxed_in": "PBE+D3", "starting_structure": "a measured one from the Crystallography Open Database", "before_relaxation": {"space_group": "I-42d", "cell": {"a": 5.844, "c": 11.623}, "sites": [["Tl", "4a", 0, 0, 0], ["Cu", "4b", 0, 0, 0.5], ["Se", "8d", 0.27, 0.25, 0.125]]}}, "values": {"volume_Å3_per_atom": 25.55, "density_g_per_cm3": 6.92, "formation_energy_eV_per_atom": -0.165, "band_gap_eV": 0.0, "magnetic_order": "none"}, "measured": ["Measured at an unlisted temperature: a = 5.844 Å and c = 11.623 Å (Hahn et al., Zeitschrift für anorganische und allgemeine Chemie 271, 153, 1953; COD 1542209). The relaxed volume is 3.0% larger. In the measured cell, the relaxed fractional coordinates put every atom within 0.17 Å of its measured place."], "notes_on_the_results": {"notes": ["Relaxed TlCuSe₂: space group I-42d, 8 atoms in the primitive cell, 25.55 Å³ per atom, 6.92 g/cm³", "Neighbours: Tl has 4 Se at 2.72 Å [TlSe₄ tetrahedron, angles 107 to 114°]. Cu has 4 Se at 2.40 Å [CuSe₄ tetrahedron, angles 104 to 112°]. Se has 2 Cu at 2.40 Å (121° apart) and 2 Tl at 2.72 Å.", "DFT ends in this structure both from the starting structure and from a learned potential's guess.", "Formation energy: −0.165 eV per atom, from hcp Tl (space group P6_3/mmc), fcc Cu (space group Fm-3m) and trigonal Se (space group P3_121).", "Magnetism: no moments. No lower state came from starting with parallel spins.", "Band gap (PBE+D3): none, as the valence and conduction bands overlap, by at least 0.06 eV. The density of states at the Fermi level, averaged over about 0.1 eV, is 0.07 per eV per atom."]}, "run_times": {"this_calculation": ["PBE+D3 single point, 6 runs (8 atoms): from 6 s (147 k-points, light settings) to 12 s (432 k-points) on 4 vCPUs (AMD EPYC), summing to 53 s.", "PBE+D3 relaxation, 2 runs (8 atoms): 7 s (75 k-points, 4 steps) and 13 s (200 k-points, 5 steps) on 4 vCPUs (AMD EPYC).", "PBE+D3 single point with band energies, 3 runs (8 atoms, 245 k-points): from 7 s (bands at 7 k-points) to 21 s (bands at 105 k-points) on 4 vCPUs (AMD EPYC), summing to 36 s.", "PBE+D3 single point with band energies (8 atoms, 245 k-points, bands at 336 k-points): 20 s on 16 vCPUs (AMD EPYC).", "s-dftd3, D3 dispersion energies at several volumes (8 atoms): 1 s on 4 vCPUs (AMD EPYC).", "Together these used 13 vCPU-minutes."]}}